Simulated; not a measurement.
{"formula": "Ba2YCu3O7", "space_group": "Pmmm", "property": "the elastic constants, and the bulk, shear and Young's moduli", "method": {"name": "small strains, starting from the crystal as relaxed in r²SCAN", "program": "our DFT code", "run_in": "r²SCAN", "as_run": ["Our DFT code strained the relaxed crystal, in r²SCAN."], "by_quantity": ["bulk modulus: r²SCAN, Hill's mean"], "in_general": "The cell is strained slightly along each independent direction, its atoms are relaxed, and the elastic constants are read from the stresses, in the ground state's own method and magnetic order. The moduli are Hill's means for a dense polycrystal at 0 K. They say how a perfect crystal gives at first, and nothing of when it yields or breaks. Our DFT code, VASP or ABINIT gives the forces and stresses, and our own scripts fit the constants to them. Outside our DFT code they also relax the atoms, and they correct VASP's stress for its cutoff.", "caveats": ["The ground state's runs didn't search the filling of the open d or f shell, so a state of lower energy, perhaps with a gap, may have been missed."]}, "notes": ["Our DFT code strained the relaxed crystal, in r²SCAN."], "values": {"bulk_modulus_in_GPa": 126, "shear_modulus_in_GPa": 65, "Young's_modulus_in_GPa": 167}, "structure": {"cell": {"a": 3.82, "b": 3.868, "c": 11.638}, "sites": [["Ba", "2q", 0, 0, 0.318], ["Y", "1a", 0, 0, 0], ["Cu", "1h", 0.5, 0.5, 0.5], ["Cu", "2t", 0.5, 0.5, 0.1455], ["O", "1d", 0.5, 0, 0.5], ["O", "2r", 0, 0.5, 0.1222], ["O", "2s", 0.5, 0, 0.1223], ["O", "2t", 0.5, 0.5, 0.3411]], "relaxed_in": "r²SCAN", "starting_structure": "a measured one from the Crystallography Open Database"}, "notes_on_the_results": {"notes": ["Elastic constants in GPa (atoms relaxed under strains of about 2%, x along a and y in the plane of a and b): C₁₁ = 239, C₁₂ = 127, C₁₃ = 67.8, C₂₂ = 268, C₂₃ = 65.1, C₃₃ = 163, C₄₄ = 58.0, C₅₅ = 47.2, C₆₆ = 97.1.", "A polycrystal, by Hill's mean: bulk modulus 126 GPa, shear modulus 65.3 GPa, Young's modulus 167 GPa, Poisson's ratio 0.28."]}, "run_times": {"this_calculation": ["Our DFT code, r²SCAN relaxation in a fixed cell for the elastic constants, 7 runs (26 atoms, 10×10×10 k-mesh, spin-polarised): from 5.4 min (4 steps) to 51 min (7 steps) on 16 vCPUs, summing to 3.0 h."]}}